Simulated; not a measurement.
{"formula": "CaMgAu2Ga", "space_group": "I-4m2", "property": "Mössbauer parameters", "of": {"nucleus": "197Au"}, "method": {"name": "r²SCAN", "program": "dft", "known_error": "Those of linear gold(I) were 11 to 38% too small, and those of square-planar gold(III) up to 1.9 mm/s off, most of all where the measured one is near zero."}, "notes": ["Spin–orbit coupling is left out, which can move the gradients at and beside Au. In our tests it moved some heavy elements' by next to nothing, and Bi's in Bi₂Se₃ by over half.", "Where the asymmetry is near 1, the signs and Vzz's axis say little.", "The line was fitted to shifts from −1.47 to +2.45 mm/s, so one outside that range may be further off."], "structure": {"cell": {"a": 4.155, "c": 12.208}, "sites": [["Ca", "2a", 0, 0, 0], ["Mg", "2c", 0, 0.5, 0.25], ["Au", "4e", 0, 0, 0.3878], ["Ga", "2d", 0, 0.5, 0.75]], "relaxed_in": "r²SCAN", "starting_structure": "a calculated one from the Alexandria database"}, "values": {"sites": {"Au": {"isomer_shift_mm_per_s": null, "quadrupole_splitting_mm_per_s": -2.41, "Vzz_1e21_V_per_m2": -20.1, "asymmetry": 0.92, "Vzz_axis": "along c (towards a neighbouring Au)"}}}, "ground_state": {"method": "r²SCAN", "program": "dft", "energy_above_hull_meV_per_atom": 69, "magnetic_order": "none"}, "notes_on_the_results": {"notes": ["The parameters are for atoms at rest. Velocities are for the γ ray of 77.3 keV. The splitting has the sign of eQVzz, for the ground level's tabulated quadrupole moment Q of +547 mb (Stone, IAEA, INDC(NDS)-0833, 2021).", "At Au the isomer shift comes out as +5.31 mm/s.", "By Löwdin's projections in the DFT code, Au's d orbitals hold 9.69 electrons, and dxy + dx²−y² − (dxz + dyz)/2 − dz² is +0.02, with z along the axis of Vzz. These counts move charge from anions to cations, so they compare only between sites with like neighbours, and to about 0.03 electron. A positive imbalance makes Vzz more positive, but uneven p orbitals, which aren't counted, often outweigh it.", "The isomer shift is against a source in Pt, from the density at the nucleus by a straight line that is fitted to the measured shifts of 12 sites. It misses those by nearly a fifth of their range, so the shift isn't given as a value."]}, "run_times": {"this_property": ["r²SCAN single point with electric field gradients (5 atoms, 4,000 k-points): 72 s on 4 vCPUs (Intel Xeon).", "r²SCAN single point with electric field gradients on a coarser k-mesh as a check (5 atoms, 1,944 k-points): 40 s on 4 vCPUs (Intel Xeon).", "r²SCAN single point (5 atoms, 800 k-points): 25 s on 4 vCPUs (AMD EPYC).", "Together these used 9.1 vCPU-minutes."]}}